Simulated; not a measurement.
{"material": "Sr4Bi3", "space_group": "I-43d (220)", "method": "Plane-wave PAW DFT in our DFT code, on a perfect, fully ordered crystal, which may really be disordered, or stable only at another pressure or temperature. The main method, r²SCAN, relaxed it at 0 K within its space group, and searched its primitive cell for a lower electronic or magnetic state. Its Fermi surface is in r²SCAN, PBEsol, LAK (the meta-GGA of Lebeda, Aschebrock and Kümmel), HSE06 and r²SCAN with spin–orbit coupling, all from that structure and any moments, with no further search. Spin–orbit coupling is left out unless it's named. The interpolated bands were cut into sheets at a row of energies, for a thermal mean at 295 K, and Chambers's formula was summed over the electrons' semiclassical orbits on them, without magnetic breakdown. Except in any section on phonons, the scattering isn't calculated. Every state is assumed to have either the same mean free path λ or the same relaxation time, whose size then cancels from the weak-field Hall coefficient. In r²SCAN with spin–orbit coupling the sheets are the program's coarser ones, since the run with the usual ones failed. The Hall tensors for assumed scattering in r²SCAN with spin–orbit coupling, at 295 K, and any bands' parts of them, come instead from further runs, in which our own code summed the weak-field limit of Chambers's formula over the sheets' triangles, with no orbits. Those sheets were cut at the usual accuracy.", "definitions": "The Hall tensor R is that of E = (R B) × J, and is negative for electrons. Its mean is a third of its trace. The Hall density is 1/|eR|, from that mean, and counts the carriers only for a single round pocket. ρλ is the resistivity times an equal path, and its mean is that of the mean conductivity. The Hall mobility is the size of the mean R over the mean resistivity, so in an anisotropic metal it mixes directions. It's left out where the anisotropy is extreme, or puts it above the mobility for every choice of axes. The ballistic conductance is per area of the named plane. x lies along a, y in the plane of a and b, and z at right angles to both.", "tests": "Our tests, as shares of a Hall tensor's largest component (or of 0.5e-10 m³/C, if that is more), for assumed scattering: in the main method, finer meshes and sheets moved about 4,000 metals' tensors at 0 K by a median 0.3%, about one in 100 by over 10%, and the worst by 56%. Our own sum over the triangles stands in for the orbits where the usual sheets failed, where ρλ differs over tenfold between directions, or where the tensors at 0 and 295 K lie very far apart. In PBEsol, VASP with BoltzTraP2 repeated 131 cells of up to 8 atoms within a median 2.5% for equal paths and 5% for equal times, though a tenth were over about 20% off, and the worst 73%. The finer settings moved the mean transverse magnetoresistance at 100 T nm by a median 0.3% of itself and up to 20%, where it's over 0.001%. HSE06's k-mesh is twice as coarse as the others', and neither it nor the phonons' meshes were tested.", "lab_check": "Our Hall coefficients missed their lab check, which was fixed beforehand for equal paths. In 15 nonmagnetic compounds at room temperature, two of them silicides and none an aluminide, the main method's differed from the measured ones by a median 59%, with one sign wrong, and 5 of 14 elements' signs were wrong too. For equal times the compounds' differed by 57%, with no sign wrong. With the phonons' own scattering they differed by 39%, with no sign wrong, in the 14 that gave a value. Most of the measurements are of films or were read off figures, and three doubtful ones were left out. Other studies of three of our worst misses, which we looked for only afterwards, differ from those used by up to tenfold and lie nearer to ours, so these figures may overstate our errors up to twofold.", "series": ["The Bi–Sr system: Hall coefficients"], "doubts": ["Dispersion may matter to its structure, and was left out, so any weakly bound layers or chains may lie too far apart.", "Some of these results are doubtful; see the notes after them."], "with_the_phonons'_scattering": "Its phonons weren't calculated, so its stability is unchecked too.", "Hall_coefficient_at_295_K_for_assumed_scattering_1e-10_m3_C": {"r²SCAN": {"equal_mean_free_paths": 16.3, "equal_relaxation_times": 39.0}, "PBEsol": {"equal_mean_free_paths": 16.6, "equal_relaxation_times": 40.7}, "LAK": {"equal_mean_free_paths": 16.2, "equal_relaxation_times": 39.2}, "HSE06": {"equal_mean_free_paths": 16.4, "equal_relaxation_times": 37.7}, "r²SCAN with spin–orbit coupling": {"equal_mean_free_paths": 12.4, "equal_relaxation_times": 50.0}}, "its_mean_for_equal_paths": {"sign": "All 5 methods with a value have it positive, though they share that assumption.", "range_across_methods_1e-10_m3_C": 4.2, "as_percent_of_their_mean_size": 27.0}, "from_that_mean": {"r²SCAN": {"sign": "as of holes", "Hall_density_1e22_per_cm3": 0.384, "Hall_density_per_atom": 0.144, "Hall_mobility_for_each_nm_of_path_cm2_V_s": 3.98}, "PBEsol": {"sign": "as of holes", "Hall_density_1e22_per_cm3": 0.376, "Hall_density_per_atom": 0.141, "Hall_mobility_for_each_nm_of_path_cm2_V_s": 4.06}, "LAK": {"sign": "as of holes", "Hall_density_1e22_per_cm3": 0.385, "Hall_density_per_atom": 0.145, "Hall_mobility_for_each_nm_of_path_cm2_V_s": 3.98}, "HSE06": {"sign": "as of holes", "Hall_density_1e22_per_cm3": 0.381, "Hall_density_per_atom": 0.143, "Hall_mobility_for_each_nm_of_path_cm2_V_s": 4.05}, "r²SCAN with spin–orbit coupling": {"sign": "as of holes", "Hall_density_1e22_per_cm3": 0.504, "Hall_density_per_atom": 0.189, "Hall_mobility_for_each_nm_of_path_cm2_V_s": 1.65}}, "by_band_in_r²SCAN_for_equal_paths": {"about": "The bands near the Fermi level, upwards in energy, but for those with next to no part. Two that a screw axis sticks together on a face of the zone count as one.", "bands": [{"percent_of_the_conductivity": 6.9, "part_of_the_mean_Hall_coefficient_1e-10_m3_C": 3.0}, {"percent_of_the_conductivity": 44.1, "part_of_the_mean_Hall_coefficient_1e-10_m3_C": 7.87}, {"percent_of_the_conductivity": 49.0, "part_of_the_mean_Hall_coefficient_1e-10_m3_C": 5.39}]}, "magnetoresistance": {"about": "The rise of the resistivity in a field, in % and to no finer than 0.001, for equal paths. It depends only on the field times the path. A mean is over fields and currents along x, y and z. These values have no lab check.", "transverse_mean": {"r²SCAN": {"100 T nm": 0.72, "1000 T nm": 12.0}, "PBEsol": {"100 T nm": 0.77, "1000 T nm": 13.0}, "LAK": {"100 T nm": 0.74, "1000 T nm": 13.0}, "HSE06": {"100 T nm": 0.63, "1000 T nm": 11.0}, "r²SCAN with spin–orbit coupling": {"100 T nm": 3.9, "1000 T nm": 68.0}}, "longitudinal_mean": {"r²SCAN": {"100 T nm": 0.71, "1000 T nm": 7.1}, "PBEsol": {"100 T nm": 0.72, "1000 T nm": 7.7}, "LAK": {"100 T nm": 0.72, "1000 T nm": 7.5}, "HSE06": {"100 T nm": 0.6, "1000 T nm": 6.7}, "r²SCAN with spin–orbit coupling": {"100 T nm": 3.0, "1000 T nm": 24.0}}}, "Fermi_surface": {"r²SCAN": {"rho_lambda_1e-16_ohm_m2": 40.9, "mean_speed_1e5_m_s": 2.48, "ballistic_conductance_1e15_S_m2": {"(001)": 0.185, "(110)": 0.179, "(111)": 0.179}}, "PBEsol": {"rho_lambda_1e-16_ohm_m2": 40.9, "mean_speed_1e5_m_s": 2.38, "ballistic_conductance_1e15_S_m2": {"(001)": 0.185, "(110)": 0.18, "(111)": 0.176}}, "LAK": {"rho_lambda_1e-16_ohm_m2": 40.8, "mean_speed_1e5_m_s": 2.53, "ballistic_conductance_1e15_S_m2": {"(001)": 0.186, "(110)": 0.18, "(111)": 0.179}}, "HSE06": {"rho_lambda_1e-16_ohm_m2": 40.4, "mean_speed_1e5_m_s": 2.78, "ballistic_conductance_1e15_S_m2": {"(001)": 0.187, "(110)": 0.182, "(111)": 0.181}}, "r²SCAN with spin–orbit coupling": {"rho_lambda_1e-16_ohm_m2": 75.0, "mean_speed_1e5_m_s": 2.85, "ballistic_conductance_1e15_S_m2": {"(001)": 0.0966, "(110)": 0.0993, "(111)": 0.102}}}, "at_0_K": {"Hall_coefficient_1e-10_m3_C": {"r²SCAN": {"equal_mean_free_paths": 17.1, "equal_relaxation_times": 34.9}, "PBEsol": {"equal_mean_free_paths": 17.0, "equal_relaxation_times": 35.9}, "LAK": {"equal_mean_free_paths": 17.0, "equal_relaxation_times": 35.2}, "HSE06": {"equal_mean_free_paths": 17.1, "equal_relaxation_times": 34.5}, "r²SCAN with spin–orbit coupling": {"equal_mean_free_paths": 19.7, "equal_relaxation_times": 59.3}}, "largest_change_of_a_component_with_finer_meshes_and_sheets_in_r²SCAN": {"equal_mean_free_paths": {"1e-10_m3_C": 0.016, "percent_of_the_largest_component": 0.1}, "equal_relaxation_times": {"1e-10_m3_C": 0.05, "percent_of_the_largest_component": 0.1}}}, "copper_calculated_likewise": {"Hall_coefficient_at_295_K_1e-10_m3_C": {"with_the_phonons'_scattering": {"r²SCAN": -0.399, "PBEsol": -0.389, "RPBE": -0.477}, "equal_mean_free_paths": {"r²SCAN": -0.357, "PBEsol": -0.358, "LAK": -0.35, "HSE06": -0.375}, "equal_relaxation_times": {"r²SCAN": -0.452, "PBEsol": -0.453, "LAK": -0.444, "HSE06": -0.472}}, "transverse_magnetoresistance_at_100_T_nm_percent": {"r²SCAN": 0.027, "PBEsol": 0.027, "LAK": 0.027, "HSE06": 0.028}}, "structure_in_r²SCAN": {"conventional_cell": {"lengths_A": [10.1688, 10.1688, 10.1688], "angles_deg": [90.0, 90.0, 90.0]}, "primitive_vectors_A": [[-5.0844, 5.0844, 5.0844], [5.0844, -5.0844, 5.0844], [5.0844, 5.0844, -5.0844]], "fractional_sites": [["Sr", 0.145, 0.145, 0.145], ["Sr", 0.5, 0.0, 0.355], ["Sr", 0.0, 0.355, 0.5], ["Sr", 0.355, 0.5, 0.0], ["Sr", 0.645, 0.645, 0.645], ["Sr", 0.5, 0.0, 0.855], ["Sr", 0.855, 0.5, 0.0], ["Sr", 0.0, 0.855, 0.5], ["Bi", 0.25, 0.625, 0.375], ["Bi", 0.75, 0.875, 0.125], ["Bi", 0.375, 0.25, 0.625], ["Bi", 0.125, 0.75, 0.875], ["Bi", 0.625, 0.375, 0.25], ["Bi", 0.875, 0.125, 0.75]]}, "notes_on_the_results": {"doubts": ["In HSE06 the program warned of a possible lower state, with a gap or unpaired spins, though true metals can get that warning too. None was searched for.", "In r²SCAN with spin–orbit coupling the Hall tensor's terms change sharply with energy, which our row of energies may not resolve, so at 295 K it may be 10% off or more."]}, "run_times": ["r²SCAN relaxation of the crystal, with a search for lower electronic states, in our DFT code (14 atoms): 89 s on 32 vCPUs (AMD EPYC).", "r²SCAN Fermi sheets at 295 K, with their orbits in a magnetic field, in our DFT code (14 atoms): 187 s on 16 vCPUs (Intel Xeon).", "r²SCAN Fermi sheets at 0 K, with their orbits in a magnetic field, in our DFT code, 2 runs (14 atoms): 24 to 61 s each on 16 vCPUs (Intel Xeon).", "PBEsol Fermi sheets at 295 K, with their orbits in a magnetic field, in our DFT code (14 atoms): 79 s on 16 vCPUs (Intel Xeon).", "PBEsol Fermi sheets at 0 K, with their orbits in a magnetic field, in our DFT code (14 atoms): 14 s on 16 vCPUs (AMD EPYC).", "LAK Fermi sheets at 295 K, with their orbits in a magnetic field, in our DFT code (14 atoms): 64 s on 16 vCPUs (AMD EPYC).", "LAK Fermi sheets at 0 K, with their orbits in a magnetic field, in our DFT code (14 atoms): 47 s on 16 vCPUs (Intel Xeon).", "HSE06 Fermi sheets at 295 K, with their orbits in a magnetic field, in our DFT code (14 atoms): 104 s on 16 vCPUs (AMD EPYC).", "HSE06 Fermi sheets at 0 K, with their orbits in a magnetic field, in our DFT code (14 atoms): 92 s on 16 vCPUs (AMD EPYC).", "r²SCAN with spin–orbit coupling Fermi sheets at 295 K, with their orbits in a magnetic field, in our DFT code, in which at least one calculation stopped for want of memory: 185 s on 16 vCPUs (AMD EPYC).", "r²SCAN with spin–orbit coupling Fermi sheets at 295 K, with their orbits in a magnetic field, in our DFT code (14 atoms): 212 s on 16 vCPUs (Intel Xeon).", "r²SCAN with spin–orbit coupling Fermi sheets at 0 K, with their orbits in a magnetic field, in our DFT code (14 atoms): 156 s on 16 vCPUs (Intel Xeon).", "r²SCAN with spin–orbit coupling Fermi sheets at 295 K, for the sum over their triangles, in our DFT code, 2 runs (14 atoms): 144 to 559 s each on 16 vCPUs (Intel Xeon)."]}